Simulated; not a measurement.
{"material": "amorphous Al₆₅Hf₃₅ oxide", "family": "amorphous high-κ oxides", "design": {"base": "Hf", "second": "Al", "second_percent": 65, "third": null, "third_percent": 0, "fourth": null, "fourth_percent": 0, "nitrogen": 0}, "nominal_atomic_percent": {"Al": 24.3, "Hf": 13.08, "O": 62.62}, "method": "One cell of this glass, which learned potentials quenched from the melt and DFT then relaxed. One cell's values scatter about the glass's. Springs kept the hot anions from pairing. So fast a quench leaves more disorder than a real glass has, and the composition may really crystallise or unmix. VASP then calculated the cells in r²SCAN+rVV10 at one k-point, without spin. A cell counts as relaxed if no force is over 0.15 eV/Å. A learned potential proposes how the ions follow a strain or a field, and directions in which it slides are pinned. That can leave one cell's modulus a fifth too high. The moduli are Voigt's averages, an upper bound. Neighbours are counted within 1.32 times the cation's usual distance to its three nearest anions, and their means are over the cations. The mean bond length averages each kind of bond's median. The formation energy is from the elements' crystals and molecules, whose runs had their own cutoff and k-meshes, with no correction. The electrons' responses are plain r²SCAN's. The spectrum is of independent electrons on a finer mesh, with the empty bands raised by HSE06's shift. Tauc's line is fitted where α is 30,000 to 200,000 per cm, and no gap is given where it ends well below the cells' lowest transitions. The index is at 633 nm, from ε∞ in a finite field, with that spectrum's dispersion.", "check_against_measurements": {"summary": "Against measurements on dense films and bulk glasses of oxides and oxynitrides, this method's mean error, and its root-mean-square error in a change, were: density 1% low and 5% (45 cases); Young's modulus 18% low and 21% (29 cases); index 1% high and 3% (34 cases); dielectric constant κ 3% low and 37% (76 cases); Tauc gap 13% low and 23% (31 cases, and 1 with no value). Over amorphous materials of all sorts, they were 1% high and 2% for 50 bond lengths, and 1% high and 13% for 53 coordination numbers. No formation energy or thermal conductivity was compared.", "properties": {"density": {"bar": "met", "least_change_taken_as_resolved": "12%"}, "Young's modulus": {"bar": "missed, with an error in a change of 21% (23% among films), against a bar of 11% and 64% for predicting no change", "least_change_taken_as_resolved": "26%"}, "refractive index": {"bar": "missed, with an error in a change of 4.1% among films, against a bar of 3.5% and 19% for predicting no change", "least_change_taken_as_resolved": "7%"}, "dielectric constant κ": {"bar": "missed, with an error in a change of 37% (45% among films), against a bar of 15% and 90% for predicting no change", "least_change_taken_as_resolved": "57%"}, "Tauc gap": {"bar": "missed, with an error in a change of 23%, against a bar of 9% and 39% for predicting no change", "least_change_taken_as_resolved": "26%"}, "mean bond length": {"bar": "missed, with an error in a change of 2.7% among films, against a bar of 2% and 22% for predicting no change", "least_change_taken_as_resolved": "4%"}, "mean coordination number": {"bar": "missed, with an error in a change of 13% (15% among films), against a bar of 10% and 69% for predicting no change", "least_change_taken_as_resolved": "17%"}}}, "atoms_in_the_cell": {"Al": 24, "Hf": 13, "O": 62}, "density_g_per_cm3": 5.807, "youngs_modulus_gpa": 149.246, "mean_coordination": 5.135, "mean_bond_length_angstrom": 1.926, "formation_energy_ev_per_atom": -3.413, "static_dielectric_constant": 12.06, "refractive_index": 1.845, "tauc_gap_ev": 5.885, "bulk_modulus_gpa": 112.778, "shear_modulus_gpa": 58.325, "electronic_dielectric_constant": 3.334, "hse06_gap_between_levels_at_gamma_ev": 5.541, "failures": [], "structure_from_the_learned_potential": {"cubic_cell_side_angstrom": 10.448, "positions_angstrom": {"Al": [[9.567, 9.403, 0.949], [5.295, 4.232, 9.82], [9.459, 5.102, 9.724], [4.192, 6.959, 0.737], [9.628, 7.432, 6.176], [1.071, 1.396, 5.348], [8.974, 10.157, 4.19], [6.795, 10.365, 0.526], [2.033, 0.658, 8.262], [8.926, 2.919, 4.238], [8.977, 5.486, 2.227], [1.122, 9.599, 3.127], [9.484, 0.588, 7.156], [9.404, 3.728, 6.865], [4.814, 2.168, 1.778], [5.49, 10.357, 3.438], [4.962, 4.928, 2.004], [7.221, 6.089, 7.883], [10.392, 7.287, 3.684], [3.759, 7.074, 7.218], [5.115, 3.76, 7.192], [4.28, 0.897, 5.994], [7.034, 6.873, 0.114], [9.096, 8.564, 8.837]], "Hf": [[1.563, 1.633, 0.61], [7.152, 1.395, 8.56], [3.646, 9.863, 0.889], [6.944, 5.686, 4.815], [1.819, 5.252, 5.985], [6.691, 8.964, 5.759], [3.77, 7.575, 3.888], [9.059, 2.268, 1.388], [1.503, 7.603, 9.317], [4.793, 9.415, 8.41], [2.063, 4.195, 9.009], [4.005, 3.279, 4.482], [1.721, 4.426, 2.29]], "O": [[4.969, 1.669, 3.525], [7.85, 9.018, 0.713], [4.02, 5.302, 0.201], [8.761, 5.049, 8.064], [5.221, 2.386, 6.051], [1.569, 2.156, 9.032], [8.639, 1.38, 3.352], [8.474, 10.379, 5.903], [8.766, 10.245, 8.556], [9.587, 3.532, 0.006], [4.937, 8.421, 10.293], [8.27, 4.09, 5.431], [9.573, 8.477, 4.8], [8.813, 2.184, 7.587], [0.195, 6.267, 5.308], [3.989, 3.778, 8.621], [2.548, 6.003, 7.984], [0.746, 4.149, 7.309], [6.31, 5.645, 9.393], [1.73, 8.062, 3.684], [6.147, 5.188, 6.726], [3.707, 4.387, 6.155], [5.624, 0.385, 1.686], [7.689, 1.408, 0.141], [5.719, 0.271, 9.625], [2.057, 4.219, 4.278], [2.989, 8.408, 8.107], [0.679, 5.758, 9.678], [3.574, 6.17, 2.518], [2.624, 7.835, 0.518], [0.393, 0.236, 4.257], [3.631, 0.482, 7.564], [6.252, 3.111, 8.565], [0.802, 0.564, 6.965], [4.294, 9.085, 2.695], [1.975, 3.685, 0.464], [2.062, 0.015, 1.985], [0.65, 2.693, 2.24], [5.733, 3.519, 1.007], [7.855, 7.133, 6.356], [8.538, 5.971, 0.589], [8.396, 6.424, 3.565], [7.714, 7.529, 8.975], [2.805, 1.646, 5.214], [10.309, 7.928, 7.698], [4.835, 9.902, 5.117], [5.869, 6.511, 1.449], [10.291, 8.459, 10.137], [8.648, 3.836, 2.712], [3.679, 3.56, 2.44], [10.153, 0.63, 0.812], [5.584, 4.633, 3.754], [5.366, 7.837, 7.286], [5.712, 7.358, 4.664], [3.054, 6.917, 5.647], [7.115, 9.697, 3.9], [2.194, 10.204, 9.778], [10.265, 2.638, 5.38], [6.251, 10.362, 7.245], [0.271, 5.877, 2.485], [3.604, 1.476, 0.69], [10.051, 8.864, 2.506]]}}, "structure_relaxed_by_dft": {"cubic_cell_side_angstrom": 10.423, "positions_angstrom": {"Al": [[9.53, 9.374, 0.95], [5.296, 4.224, 9.801], [9.437, 5.1, 9.702], [4.188, 6.941, 0.734], [9.615, 7.407, 6.167], [1.069, 1.396, 5.323], [8.95, 10.132, 4.18], [6.76, 10.322, 0.513], [2.029, 0.655, 8.231], [8.899, 2.918, 4.23], [8.949, 5.479, 2.212], [1.116, 9.569, 3.115], [9.46, 0.605, 7.136], [9.382, 3.73, 6.856], [4.81, 2.155, 1.775], [5.476, 10.315, 3.423], [4.953, 4.914, 1.999], [7.194, 6.091, 7.868], [10.333, 7.265, 3.673], [3.765, 7.036, 7.2], [5.107, 3.747, 7.178], [4.275, 0.891, 5.96], [7.012, 6.905, 0.121], [9.088, 8.547, 8.81]], "Hf": [[1.551, 1.631, 0.619], [7.13, 1.392, 8.542], [3.641, 9.839, 0.876], [6.931, 5.678, 4.805], [1.816, 5.235, 5.976], [6.691, 8.944, 5.747], [3.761, 7.553, 3.883], [9.024, 2.265, 1.392], [1.505, 7.589, 9.285], [4.777, 9.392, 8.376], [2.059, 4.177, 9.0], [3.997, 3.276, 4.465], [1.731, 4.436, 2.283]], "O": [[4.944, 1.647, 3.527], [7.812, 8.966, 0.707], [4.013, 5.277, 0.213], [8.74, 5.054, 8.045], [5.218, 2.376, 6.037], [1.569, 2.144, 9.011], [8.604, 1.379, 3.346], [8.441, 10.368, 5.89], [8.75, 10.225, 8.533], [9.552, 3.528, 0.004], [4.95, 8.393, 10.266], [8.257, 4.096, 5.42], [9.544, 8.463, 4.805], [8.788, 2.193, 7.581], [0.195, 6.244, 5.29], [3.986, 3.764, 8.609], [2.547, 5.982, 7.971], [0.736, 4.14, 7.304], [6.289, 5.655, 9.38], [1.724, 8.038, 3.677], [6.13, 5.181, 6.706], [3.7, 4.37, 6.148], [5.61, 0.385, 1.679], [7.669, 1.38, 0.139], [5.675, 0.279, 9.605], [2.052, 4.203, 4.269], [2.993, 8.376, 8.076], [0.683, 5.744, 9.664], [3.543, 6.137, 2.525], [2.629, 7.816, 0.519], [0.385, 0.237, 4.235], [3.618, 0.479, 7.525], [6.25, 3.12, 8.55], [0.798, 0.567, 6.941], [4.285, 9.057, 2.681], [1.965, 3.672, 0.47], [2.052, 0.006, 1.97], [0.636, 2.691, 2.24], [5.738, 3.505, 1.011], [7.842, 7.115, 6.342], [8.515, 5.977, 0.58], [8.396, 6.428, 3.557], [7.698, 7.529, 8.94], [2.797, 1.637, 5.19], [10.308, 7.907, 7.682], [4.82, 9.859, 5.101], [5.853, 6.503, 1.463], [10.27, 8.442, 10.119], [8.606, 3.836, 2.708], [3.674, 3.542, 2.428], [10.121, 0.622, 0.816], [5.575, 4.618, 3.748], [5.368, 7.804, 7.263], [5.706, 7.34, 4.641], [3.047, 6.895, 5.637], [7.1, 9.664, 3.878], [2.205, 10.165, 9.736], [10.232, 2.628, 5.373], [6.23, 10.336, 7.228], [0.268, 5.865, 2.472], [3.589, 1.476, 0.693], [10.013, 8.838, 2.507]]}}, "run_times": ["melt and quench on the learned potential PET-MAD-S 1.6, 6 runs (99 atoms): 6,459 to 6,876 s each on 4 vCPUs (AMD EPYC).", "r²SCAN+rVV10 relaxation in VASP, 6 runs (99 atoms): 202 to 462 s each on 16 vCPUs (AMD EPYC, Intel Xeon).", "r²SCAN response to a field in VASP, 4 runs (99 atoms): 540 to 1,547 s each on 16 vCPUs (AMD EPYC, Intel Xeon).", "r²SCAN+rVV10 force constants in VASP, 4 runs (99 atoms): 486 to 800 s each on 16 vCPUs (AMD EPYC, Intel Xeon).", "r²SCAN+rVV10 elastic constants in VASP, 6 runs (99 atoms): 595 to 1,334 s each on 16 vCPUs (AMD EPYC, Intel Xeon).", "HSE06 levels in VASP, 4 runs (99 atoms): 114 to 201 s each on 16 vCPUs (AMD EPYC).", "r²SCAN optical spectrum in VASP, 4 runs (99 atoms): 350 to 662 s each on 16 vCPUs (AMD EPYC, Intel Xeon)."]}